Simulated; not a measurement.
{"formula": "Y3Ag4", "space_group": "I4/mmm", "property": "orbital make-up of the electronic states", "method": {"name": "r²SCAN, with Löwdin's projections of the states", "program": "our DFT code", "known_error": "In our tests on 61 crystals, our DFT code and VASP agreed within 0.05 eV on a centre and 1 point on a share nine times in ten, but another choice of orbitals often changes a share by 10 to 60% of itself, and typically moves a centre by 0.1 eV, or by 0.3 for an early metal's d and 0.7 for a metal's p."}, "notes": ["Our DFT code projects the states on free atoms' orbitals, made orthogonal by Löwdin's method, and our own script averages over energy, so counts and shares are approximate.", "A shell's centre is the mean energy of the middle 80% of its filled states, over all its element's atoms, and its marks are the means around their 10% and 90% points. Its count includes its share of the bonds, so a formally empty shell has one too.", "Energies are from the Fermi level, and states are counted down to −12 eV, or −17 for Y 4d. A shell may have gaps between its marks, so its centre is a mean and needn't be a level. Weight in a distant band can pull a mark far out, and the centre too.", "Densities of states are of both spins, and are converged to about 5%, except beside narrow peaks and in dips. Those at the Fermi level are averaged over about 0.1 eV, so beside a steep edge they take in its tail.", "The rest of the states lies in shells that aren't named, such as most elements' outer s, or in no orbital, as between the atoms. Most metals' empty p shells aren't projected on, so their neighbours' counts and shares take in part of that weight.", "The d shell of Y is wide enough to take in part of the neighbours' states, so its weight in the filled states and at the Fermi level can be too high.", "The remaining notes are on the crystal's structure and ground state.", "r²SCAN can give a metal moments that are too large, or that the real one lacks, and can choose the wrong order."], "caution": "The crystal's structure or ground state is in some doubt; see the notes after the results.", "values": {"filled_shells": {"Y 4d": {"electrons_per_atom": 2.2, "centre_eV": -1.65, "lower_mark_eV": -5.2, "upper_mark_eV": -0.3}, "Ag 4d": {"electrons_per_atom": 9.8, "centre_eV": -5.11, "lower_mark_eV": -5.8, "upper_mark_eV": -4.4}}, "states_at_the_fermi_level_per_eV_per_atom": 0.45, "mean_states_per_eV_per_atom_in_ranges_from_the_fermi_level": {"−1.5 to 0 eV": 0.55, "−0.3 to 0 eV": 0.53, "0 to 0.3 eV": 0.43, "0 to 1.5 eV": 0.48}, "shares_at_the_fermi_level_percent": {"Y 4d": 65, "Ag 4d": 3, "the rest": 32}, "states_at_the_fermi_level_per_eV_per_atom_of_its_element": {"Y 4d": 0.69, "Ag 4d": 0.025}}, "structure": {"cell": {"a": 3.733, "c": 23.147}, "sites": [["Y", "2a", 0, 0, 0], ["Y", "4e", 0, 0, 0.301], ["Ag", "4e", 0, 0, 0.1317], ["Ag", "4e", 0, 0, 0.4326]], "relaxed_in": "r²SCAN", "starting_structure": "a calculated one from the Alexandria database"}, "ground_state": {"method": "r²SCAN", "program": "our DFT code", "energy_above_hull_meV_per_atom": 56, "magnetic_order": "antiferromagnetic", "kind_of_order_is_decided_in_this_method": false}, "notes_on_the_results": {"notes": ["Within 1.5 eV of the Fermi level the density of states, per eV and atom and averaged over about 0.1 eV, is highest (0.90) at +0.90 eV. It stays above half of that from +0.73 to +1.18 eV. Within 1.5 eV of the Fermi level it is lowest (0.30) at +0.50 eV.", "The remaining notes are on the crystal's structure and ground state.", "The magnetic order is undecided, since the lowest states are too close to rank with confidence."]}, "run_times": {"this_property": ["Our DFT code, r²SCAN single point with density of states (14 atoms, 300 k-points, 972-point k-mesh for the density of states, spin-polarised): 56 s on 16 vCPUs (AMD EPYC)."]}}